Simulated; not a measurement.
{"material": "Sr3Sn5", "space_group": "Cmcm (63)", "method": "Plane-wave PAW DFT in our DFT code, on a perfect, fully ordered crystal, which may really be disordered, or stable only at another pressure or temperature. The main method, r²SCAN, relaxed it at 0 K within its space group, and searched its primitive cell for a lower electronic or magnetic state. Its Fermi surface is in r²SCAN, PBEsol, LAK (the meta-GGA of Lebeda, Aschebrock and Kümmel), HSE06 and r²SCAN with spin–orbit coupling, all from that structure and any moments, with no further search. Spin–orbit coupling is left out unless it's named. The interpolated bands were cut into sheets at a row of energies, for a thermal mean at 295 K, and Chambers's formula was summed over the electrons' semiclassical orbits on them, without magnetic breakdown. Except in any section on phonons, the scattering isn't calculated. Every state is assumed to have either the same mean free path λ or the same relaxation time, whose size then cancels from the weak-field Hall coefficient. In r²SCAN with spin–orbit coupling the sheets are the program's coarser ones, since the run with the usual ones failed. The Hall tensors for assumed scattering in r²SCAN with spin–orbit coupling, at 295 K, and any bands' parts of them, come instead from further runs, in which our own code summed the weak-field limit of Chambers's formula over the sheets' triangles, with no orbits. Those sheets were cut at the usual accuracy.", "definitions": "The Hall tensor R is that of E = (R B) × J, and is negative for electrons. Its mean is a third of its trace. The Hall density is 1/|eR|, from that mean, and counts the carriers only for a single round pocket. ρλ is the resistivity times an equal path, and its mean is that of the mean conductivity. The Hall mobility is the size of the mean R over the mean resistivity, so in an anisotropic metal it mixes directions. It's left out where the anisotropy is extreme, or puts it above the mobility for every choice of axes. The ballistic conductance is per area of the named plane. x lies along a, y in the plane of a and b, and z at right angles to both.", "tests": "Our tests, as shares of a Hall tensor's largest component (or of 0.5e-10 m³/C, if that is more), for assumed scattering: in the main method, finer meshes and sheets moved about 4,000 metals' tensors at 0 K by a median 0.3%, about one in 100 by over 10%, and the worst by 56%. Our own sum over the triangles stands in for the orbits where the usual sheets failed, where ρλ differs over tenfold between directions, or where the tensors at 0 and 295 K lie very far apart. In PBEsol, VASP with BoltzTraP2 repeated 131 cells of up to 8 atoms within a median 2.5% for equal paths and 5% for equal times, though a tenth were over about 20% off, and the worst 73%. The finer settings moved the mean transverse magnetoresistance at 100 T nm by a median 0.3% of itself and up to 20%, where it's over 0.001%. HSE06's k-mesh is twice as coarse as the others', and neither it nor the phonons' meshes were tested.", "lab_check": "Our Hall coefficients missed their lab check, which was fixed beforehand for equal paths. In 15 nonmagnetic compounds at room temperature, two of them silicides and none an aluminide, the main method's differed from the measured ones by a median 59%, with one sign wrong, and 5 of 14 elements' signs were wrong too. For equal times the compounds' differed by 57%, with no sign wrong. With the phonons' own scattering they differed by 39%, with no sign wrong, in the 14 that gave a value. Most of the measurements are of films or were read off figures, and three doubtful ones were left out. Other studies of three of our worst misses, which we looked for only afterwards, differ from those used by up to tenfold and lie nearer to ours, so these figures may overstate our errors up to twofold.", "series": ["The Sn–Sr system: Hall coefficients", "Crystals in Cmcm with 2+4+4 Sn and 2+4 X in the primitive cell: Hall coefficients"], "doubts": ["Some of these results are doubtful; see the notes after them."], "with_the_phonons'_scattering": "Its phonons weren't calculated, so its stability is unchecked too.", "Hall_coefficient_at_295_K_for_assumed_scattering_1e-10_m3_C": {"r²SCAN": {"equal_mean_free_paths": {"field along a": 2.42, "field along b": 0.865, "field along c": 0.049, "mean": 1.11}, "equal_relaxation_times": {"field along a": 1.05, "field along b": 2.06, "field along c": -2.88, "mean": 0.077}}, "PBEsol": {"equal_mean_free_paths": {"field along a": 2.9, "field along b": 0.213, "field along c": -0.919, "mean": 0.733}, "equal_relaxation_times": {"field along a": 2.66, "field along b": 0.654, "field along c": -1.53, "mean": 0.595}}, "LAK": {"equal_mean_free_paths": {"field along a": 3.25, "field along b": 1.5, "field along c": 0.172, "mean": 1.64}, "equal_relaxation_times": {"field along a": 2.45, "field along b": 2.34, "field along c": -2.14, "mean": 0.884}}, "HSE06": {"equal_mean_free_paths": {"field along a": 2.18, "field along b": 0.377, "field along c": 0.844, "mean": 1.14}, "equal_relaxation_times": {"field along a": 0.613, "field along b": 1.65, "field along c": -2.68, "mean": -0.141}}, "r²SCAN with spin–orbit coupling": {"equal_mean_free_paths": {"field along a": 2.76, "field along b": 4.04, "field along c": -0.195, "mean": 2.2}, "equal_relaxation_times": {"field along a": 2.35, "field along b": 4.62, "field along c": -2.06, "mean": 1.63}}}, "its_mean_for_equal_paths": {"sign": "All 5 methods with a value have it positive, though they share that assumption.", "range_across_methods_1e-10_m3_C": 1.47, "as_percent_of_their_mean_size": 110.0, "equal_times_give_the_opposite_sign_in": ["HSE06"]}, "from_that_mean": {"r²SCAN": {"sign": "as of holes", "Hall_density_1e22_per_cm3": 5.62, "Hall_density_per_atom": 1.79, "Hall_mobility_for_each_nm_of_path_cm2_V_s": 0.34}, "PBEsol": {"sign": "as of holes", "Hall_density_1e22_per_cm3": 8.52, "Hall_density_per_atom": 2.71, "Hall_mobility_for_each_nm_of_path_cm2_V_s": 0.231}, "LAK": {"sign": "as of holes", "Hall_density_1e22_per_cm3": 3.81, "Hall_density_per_atom": 1.21, "Hall_mobility_for_each_nm_of_path_cm2_V_s": 0.506}, "r²SCAN with spin–orbit coupling": {"sign": "as of holes", "Hall_density_1e22_per_cm3": 2.83, "Hall_density_per_atom": 0.9, "Hall_mobility_for_each_nm_of_path_cm2_V_s": 0.649}}, "by_band_in_r²SCAN_for_equal_paths": {"about": "The bands near the Fermi level, upwards in energy, but for those with next to no part. Two that a screw axis sticks together on a face of the zone count as one.", "bands": [{"percent_of_the_conductivity": 52.0, "part_of_the_mean_Hall_coefficient_1e-10_m3_C": 9.44}, {"percent_of_the_conductivity": 48.0, "part_of_the_mean_Hall_coefficient_1e-10_m3_C": -8.33}]}, "magnetoresistance": {"about": "The rise of the resistivity in a field, in % and to no finer than 0.001, for equal paths. It depends only on the field times the path. A mean is over fields and currents along x, y and z. These values have no lab check.", "transverse_mean": {"r²SCAN": {"100 T nm": 3.4, "1000 T nm": 87.0}, "PBEsol": {"100 T nm": 3.7, "1000 T nm": 88.0}, "LAK": {"100 T nm": 3.5, "1000 T nm": 89.0}, "HSE06": {"100 T nm": 3.3, "1000 T nm": 86.0}, "r²SCAN with spin–orbit coupling": {"100 T nm": 3.7, "1000 T nm": 93.0}}, "longitudinal_mean": {"r²SCAN": {"100 T nm": 1.8, "1000 T nm": 33.0}, "PBEsol": {"100 T nm": 2.0, "1000 T nm": 36.0}, "LAK": {"100 T nm": 1.9, "1000 T nm": 34.0}, "HSE06": {"100 T nm": 1.8, "1000 T nm": 33.0}, "r²SCAN with spin–orbit coupling": {"100 T nm": 1.7, "1000 T nm": 32.0}}, "in_r²SCAN_at_100_T_nm": {"field along x": {"current along x": 2.4, "current along y": 3.0, "current along z": 5.3}, "field along y": {"current along x": 5.2, "current along y": 1.2, "current along z": 2.8}, "field along z": {"current along x": 2.3, "current along y": 1.8, "current along z": 1.9}}}, "Fermi_surface": {"r²SCAN": {"rho_lambda_1e-16_ohm_m2": {"along a": 46.8, "along b": 28.4, "along c": 28.3, "mean": 32.6}, "mean_speed_1e5_m_s": 4.93, "ballistic_conductance_1e15_S_m2": {"(001)": 0.256, "(100)": 0.177, "(010)": 0.238, "(110)": 0.236, "(101)": 0.213, "(011)": 0.252, "(111)": 0.234}}, "PBEsol": {"rho_lambda_1e-16_ohm_m2": {"along a": 44.0, "along b": 27.3, "along c": 28.5, "mean": 31.7}, "mean_speed_1e5_m_s": 4.74, "ballistic_conductance_1e15_S_m2": {"(001)": 0.259, "(100)": 0.185, "(010)": 0.246, "(110)": 0.246, "(101)": 0.217, "(011)": 0.258, "(111)": 0.241}}, "LAK": {"rho_lambda_1e-16_ohm_m2": {"along a": 47.1, "along b": 28.4, "along c": 27.6, "mean": 32.4}, "mean_speed_1e5_m_s": 4.95, "ballistic_conductance_1e15_S_m2": {"(001)": 0.261, "(100)": 0.176, "(010)": 0.239, "(110)": 0.236, "(101)": 0.216, "(011)": 0.253, "(111)": 0.236}}, "HSE06": {"rho_lambda_1e-16_ohm_m2": {"along a": 47.0, "along b": 28.3, "along c": 28.4, "mean": 32.7}, "mean_speed_1e5_m_s": 5.48, "ballistic_conductance_1e15_S_m2": {"(001)": 0.256, "(100)": 0.176, "(010)": 0.238, "(110)": 0.236, "(101)": 0.212, "(011)": 0.252, "(111)": 0.234}}, "r²SCAN with spin–orbit coupling": {"rho_lambda_1e-16_ohm_m2": {"along a": 49.5, "along b": 28.5, "along c": 30.2, "mean": 34.0}, "mean_speed_1e5_m_s": 4.68, "ballistic_conductance_1e15_S_m2": {"(001)": 0.241, "(100)": 0.168, "(010)": 0.234, "(110)": 0.229, "(101)": 0.2, "(011)": 0.244, "(111)": 0.227}}}, "at_0_K": {"Hall_coefficient_1e-10_m3_C": {"r²SCAN": {"equal_mean_free_paths": {"field along a": 3.41, "field along b": 0.315, "field along c": 1.89, "mean": 1.87}, "equal_relaxation_times": {"field along a": 0.923, "field along b": 1.59, "field along c": -2.66, "mean": -0.051}}}, "largest_change_of_a_component_with_finer_meshes_and_sheets_in_r²SCAN": {"equal_mean_free_paths": {"1e-10_m3_C": 0.027, "percent_of_the_largest_component": 0.8}, "equal_relaxation_times": {"1e-10_m3_C": 0.024, "percent_of_the_largest_component": 0.9}}}, "copper_calculated_likewise": {"Hall_coefficient_at_295_K_1e-10_m3_C": {"with_the_phonons'_scattering": {"r²SCAN": -0.399, "PBEsol": -0.389, "RPBE": -0.477}, "equal_mean_free_paths": {"r²SCAN": -0.357, "PBEsol": -0.358, "LAK": -0.35, "HSE06": -0.375}, "equal_relaxation_times": {"r²SCAN": -0.452, "PBEsol": -0.453, "LAK": -0.444, "HSE06": -0.472}}, "transverse_magnetoresistance_at_100_T_nm_percent": {"r²SCAN": 0.027, "PBEsol": 0.027, "LAK": 0.027, "HSE06": 0.028}}, "structure_in_r²SCAN": {"conventional_cell": {"lengths_A": [10.7308, 8.6752, 10.9223], "angles_deg": [90.0, 90.0, 90.0]}, "primitive_vectors_A": [[5.3654, -4.3376, 0.0], [5.3654, 4.3376, 0.0], [0.0, 0.0, 10.9223]], "fractional_sites": [["Sr", 0.8497, 0.1503, 0.25], ["Sr", 0.1503, 0.8497, 0.75], ["Sr", 0.2978, 0.2978, 0.0], ["Sr", 0.7022, 0.7022, 0.5], ["Sr", 0.7022, 0.7022, 0.0], ["Sr", 0.2978, 0.2978, 0.5], ["Sn", 0.4532, 0.5468, 0.25], ["Sn", 0.5468, 0.4532, 0.75], ["Sn", 0.8132, 0.1868, 0.5541], ["Sn", 0.1868, 0.8132, 0.0541], ["Sn", 0.8132, 0.1868, 0.9459], ["Sn", 0.1868, 0.8132, 0.4459], ["Sn", 0.4062, 0.9893, 0.25], ["Sn", 0.5938, 0.0107, 0.75], ["Sn", 0.0107, 0.5938, 0.25], ["Sn", 0.9893, 0.4062, 0.75]]}, "notes_on_the_results": {"doubts": ["In HSE06 the program warned of a possible lower state, with a gap or unpaired spins, though true metals can get that warning too. None was searched for.", "In r²SCAN its bands' parts of the mean Hall coefficient for equal paths nearly cancel, so unequal scattering could change even its sign."]}, "run_times": ["r²SCAN relaxation of the crystal, with a search for lower electronic states, in our DFT code (16 atoms): 142 s on 32 vCPUs (AMD EPYC).", "r²SCAN Fermi sheets at 295 K, with their orbits in a magnetic field, in our DFT code (16 atoms): 215 s on 16 vCPUs (AMD EPYC).", "r²SCAN Fermi sheets at 0 K, with their orbits in a magnetic field, in our DFT code, 2 runs (16 atoms): 51 to 151 s each on 16 vCPUs (Intel Xeon).", "PBEsol Fermi sheets at 295 K, with their orbits in a magnetic field, in our DFT code (16 atoms): 304 s on 16 vCPUs (Intel Xeon).", "LAK Fermi sheets at 295 K, with their orbits in a magnetic field, in our DFT code (16 atoms): 246 s on 16 vCPUs (Intel Xeon).", "HSE06 Fermi sheets at 295 K, with their orbits in a magnetic field, in our DFT code (16 atoms): 208 s on 16 vCPUs (AMD EPYC).", "r²SCAN with spin–orbit coupling Fermi sheets at 295 K, with their orbits in a magnetic field, in our DFT code, in which at least one calculation stopped for want of memory: 202 s on 16 vCPUs (AMD EPYC).", "r²SCAN with spin–orbit coupling Fermi sheets at 295 K, with their orbits in a magnetic field, in our DFT code (16 atoms): 98 s on 16 vCPUs (AMD EPYC).", "r²SCAN with spin–orbit coupling Fermi sheets at 295 K, for the sum over their triangles, in our DFT code (16 atoms): 1,810 s on 16 vCPUs (Intel Xeon)."]}